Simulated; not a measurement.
{"material": "amorphous Hf₂La₂O₇ on GaAs", "family": "amorphous insulators on silicon, germanium and other cubic channels", "design": {"channel": "GaAs", "host": "Hf", "guest": "La", "share": 0.5, "nitrogen": 0}, "what": "one periodic stack of amorphous Hf₂La₂O₇ and GaAs(001), with two interfaces", "formula": "Ga48Hf22La22As40O89", "method": "A stack is periodic, with two abrupt interfaces on GaAs(001), and has no native oxide, interlayer, hydrogen or fixed charge. Both of the channel's faces end in Ga. The insulator has just enough extra anions to take the electrons of the faces' cut bonds. The insulator was melted and quenched between the faces by the learned potential PET-MAD, with every mass set to 25 u, under restraints that keep the channel whole, its back bonds free of anions, the anions apart and the film unpolarised. Then r²SCAN relaxed it for up to about eight steps at one k-point, with the channel's inner planes held, and lined up the two sides by the potentials at their atoms. The insulator's edges are medians over 6 cells of the glass alone, which PET-MAD quenched and r²SCAN relaxed. They are from PBE0 with 1/ε∞ of exact exchange, in one snapshot of PET-MAD's zero-point and 300 K vibrations. The channel's edges are HSE06's at r²SCAN's lattice, with the valence edge raised as spin–orbit coupling raises r²SCAN's. The code is our DFT code, but for the channel's lattice and spin–orbit shift and the glass's ε∞, which are VASP's.", "check_against_measurements": {"summary": "This method failed its check, against internal photoemission from one group on 12 channels and photoemission from seven groups on silicon. Between channels, a change in the insulator's conduction edge over the channel's valence edge was 0.68 eV off (root mean square), where 0.5 was allowed and predicting no change gives 0.70. A change of insulator was 0.69 eV off for electrons, against 0.64, and 0.87 for holes, against 0.92. Without silica, both were about twice as far off as predicting no change. Against internal photoemission, the conduction edges of insulators other than silica lay 0.5 eV too low on silicon, on average, and 0.5 eV too high on germanium. Barriers for holes were 0.7 eV too high on average, and Al₂O₃'s and HfO₂'s on silicon 0.9 to 2.3 eV too high. Nine of the alloy channels weren't compared, SiGe among them. The channel's gap, which the barrier for electrons subtracts, is unchecked, as are the density, the permittivity and the bonds.", "properties": {}}, "caveats": ["The potential feels no long-range field, and it sets where the ions near the interface end up, and so the interface's dipole. Melting eight pairs again in r²SCAN moved their mean barriers by up to 0.7 eV, and the standard errors leave that out.", "A stack has a gap if r²SCAN gives it over 0.3 eV at its one k-point. The others are averaged in, and the mean is unsound if they are the majority.", "By our own rule, a cell is partly crystallised if its cations' strongest Bragg peak is over half a perfect crystal's. Glassy ones have 0.15 to 0.4 of it, and some lie between.", "The hybrid's gaps of these glasses can miss those of real films by about 2 eV either way. Silica's is 9.9 eV against a measured 8.9 (Afanas'ev and Stesmans, 2000)."], "against_photoemission": "This very pair wasn't compared. In the check's AlLaO₃ on GaAs, the insulator's conduction edge over the channel's valence edge is 0.48 eV above one group's measured value, and the barrier for holes is 0.13 eV below what follows from that group's gap of the insulator. This design may miss by another amount.", "this_stack": {"electron_barrier_ev": 1.86, "hole_barrier_ev": 2.674, "r2scan_gap_at_one_k_point_ev": 1.711}, "mean_of_all_stacks": {"electron_barrier_ev": 1.934, "hole_barrier_ev": 2.599, "percent_with_a_gap": 100.0}, "partly_crystallised": false, "strongest_bragg_peak_of_the_cations": 0.225, "mean_atom_of_the_channel_faces": {"bonds_to_insulator_anions": 2.125, "bonds_to_insulator_cations": 0.0, "bonds_along_the_face": 0.0, "share_with_under_four_bonds": 0.0}, "largest_force_left_ev_angstrom": 0.126, "quench_ps": 14.1, "structure_from_learned_potential": {"lattice_angstrom": [[11.336, 0.0, 0.0], [0.0, 11.336, 0.0], [0.0, 0.0, 31.487]], "sites_fractional": [["Ga", 0.9911, 0.9884, 0.4506], ["Ga", 0.281, 0.2618, 0.4467], ["Ga", 0.9939, 0.4849, 0.4426], ["Ga", 0.249, 0.7884, 0.4497], ["Ga", 0.4731, 0.9801, 0.4507], ["Ga", 0.7815, 0.2683, 0.4433], ["Ga", 0.4696, 0.5025, 0.46], ["Ga", 0.7192, 0.6863, 0.4576], ["As", 0.1341, 0.3688, 0.4033], ["As", 0.3803, 0.1198, 0.4022], ["As", 0.1194, 0.8843, 0.4016], ["As", 0.3639, 0.6303, 0.4095], ["As", 0.6224, 0.3821, 0.4085], ["As", 0.8774, 0.1173, 0.4035], ["As", 0.627, 0.8614, 0.4149], ["As", 0.8672, 0.6184, 0.4031], ["Ga", 0.0022, 0.2474, 0.3593], ["Ga", 0.2506, 0.0033, 0.3578], ["Ga", 0.9953, 0.7478, 0.3597], ["Ga", 0.2512, 0.5028, 0.3601], ["Ga", 0.5076, 0.2537, 0.3609], ["Ga", 0.7445, 0.9924, 0.3618], ["Ga", 0.4997, 0.7486, 0.3633], ["Ga", 0.7439, 0.4938, 0.359], ["As", 0.125, 0.125, 0.315], ["As", 0.375, 0.375, 0.315], ["As", 0.125, 0.625, 0.315], ["As", 0.375, 0.875, 0.315], ["As", 0.625, 0.125, 0.315], ["As", 0.875, 0.375, 0.315], ["As", 0.625, 0.625, 0.315], ["As", 0.875, 0.875, 0.315], ["Ga", 0.0, 0.0, 0.27], ["Ga", 0.25, 0.25, 0.27], ["Ga", 0.0, 0.5, 0.27], ["Ga", 0.25, 0.75, 0.27], ["Ga", 0.5, 0.0, 0.27], ["Ga", 0.75, 0.25, 0.27], ["Ga", 0.5, 0.5, 0.27], ["Ga", 0.75, 0.75, 0.27], ["As", 0.125, 0.375, 0.225], ["As", 0.375, 0.125, 0.225], ["As", 0.125, 0.875, 0.225], ["As", 0.375, 0.625, 0.225], ["As", 0.625, 0.375, 0.225], ["As", 0.875, 0.125, 0.225], ["As", 0.625, 0.875, 0.225], ["As", 0.875, 0.625, 0.225], ["Ga", 0.0, 0.25, 0.18], ["Ga", 0.25, 0.0, 0.18], ["Ga", 0.0, 0.75, 0.18], ["Ga", 0.25, 0.5, 0.18], ["Ga", 0.5, 0.25, 0.18], ["Ga", 0.75, 0.0, 0.18], ["Ga", 0.5, 0.75, 0.18], ["Ga", 0.75, 0.5, 0.18], ["As", 0.125, 0.125, 0.135], ["As", 0.375, 0.375, 0.135], ["As", 0.125, 0.625, 0.135], ["As", 0.375, 0.875, 0.135], ["As", 0.625, 0.125, 0.135], ["As", 0.875, 0.375, 0.135], ["As", 0.625, 0.625, 0.135], ["As", 0.875, 0.875, 0.135], ["Ga", 0.9954, 0.0046, 0.0902], ["Ga", 0.2496, 0.2533, 0.0883], ["Ga", 0.9967, 0.5055, 0.0893], ["Ga", 0.2551, 0.7457, 0.0913], ["Ga", 0.492, 0.0087, 0.0908], ["Ga", 0.7519, 0.2509, 0.0885], ["Ga", 0.5061, 0.4947, 0.0871], ["Ga", 0.7532, 0.7462, 0.089], ["As", 0.134, 0.3929, 0.0437], ["As", 0.3697, 0.1289, 0.0401], ["As", 0.117, 0.8645, 0.0504], ["As", 0.3892, 0.6385, 0.0429], ["As", 0.631, 0.3663, 0.0399], ["As", 0.8908, 0.1415, 0.0413], ["As", 0.6281, 0.8884, 0.0496], ["As", 0.8718, 0.6199, 0.0397], ["Ga", 0.9943, 0.3039, 0.9948], ["Ga", 0.2292, 0.9898, 0.0058], ["Ga", 0.0309, 0.7237, 0.9997], ["Ga", 0.2549, 0.5288, 0.9978], ["Ga", 0.5339, 0.213, 0.993], ["Ga", 0.7494, 0.0164, 0.0056], ["Ga", 0.4751, 0.813, 0.0035], ["Ga", 0.756, 0.4866, 0.9874], ["O", 0.0346, 0.0977, 0.799], ["O", 0.0773, 0.6924, 0.7823], ["O", 0.4007, 0.5011, 0.7121], ["O", 0.1428, 0.626, 0.972], ["O", 0.9007, 0.1339, 0.5741], ["O", 0.1921, 0.5603, 0.6391], ["O", 0.7106, 0.3697, 0.7343], ["Hf", 0.0532, 0.4805, 0.6009], ["La", 0.6636, 0.9718, 0.91], ["O", 0.7586, 0.32, 0.6369], ["Hf", 0.2303, 0.7111, 0.8143], ["O", 0.0795, 0.2949, 0.9448], ["Hf", 0.3445, 0.4701, 0.6524], ["O", 0.2358, 0.8788, 0.6955], ["O", 0.9059, 0.5449, 0.7307], ["O", 0.9007, 0.367, 0.468], ["Hf", 0.8133, 0.96, 0.7084], ["O", 0.3135, 0.7097, 0.5598], ["O", 0.6327, 0.0905, 0.972], ["La", 0.5393, 0.7105, 0.824], ["La", 0.8181, 0.7117, 0.6242], ["Hf", 0.0793, 0.9575, 0.6705], ["La", 0.2518, 0.7746, 0.6231], ["La", 0.3083, 0.1355, 0.6422], ["O", 0.9142, 0.041, 0.6594], ["O", 0.2767, 0.1411, 0.8406], ["O", 0.0822, 0.2684, 0.8664], ["La", 0.987, 0.4919, 0.7963], ["O", 0.1915, 0.4306, 0.553], ["O", 0.4951, 0.0103, 0.8677], ["O", 0.4073, 0.9401, 0.5952], ["O", 0.9291, 0.4391, 0.5561], ["O", 0.1394, 0.1229, 0.6911], ["O", 0.4863, 0.0677, 0.5012], ["Hf", 0.1458, 0.2307, 0.809], ["La", 0.508, 0.6334, 0.5703], ["Hf", 0.5868, 0.3369, 0.6081], ["La", 0.9197, 0.6914, 0.8965], ["Hf", 0.8994, 0.2099, 0.6333], ["O", 0.3611, 0.7917, 0.8536], ["O", 0.9486, 0.8912, 0.8739], ["O", 0.6039, 0.5847, 0.483], ["O", 0.9413, 0.5371, 0.6457], ["O", 0.2291, 0.2281, 0.5014], ["O", 0.4176, 0.0422, 0.7822], ["Hf", 0.3378, 0.9683, 0.8386], ["La", 0.0303, 0.2668, 0.5295], ["O", 0.0226, 0.306, 0.7673], ["Hf", 0.1206, 0.2973, 0.7097], ["O", 0.2531, 0.268, 0.7556], ["O", 0.1556, 0.6699, 0.8699], ["O", 0.8625, 0.3735, 0.9678], ["O", 0.9791, 0.888, 0.7205], ["La", 0.4787, 0.213, 0.8384], ["La", 0.2498, 0.7859, 0.9237], ["Hf", 0.3697, 0.9308, 0.7358], ["O", 0.0132, 0.069, 0.5018], ["O", 0.97, 0.5019, 0.8748], ["O", 0.646, 0.2132, 0.7936], ["O", 0.4773, 0.801, 0.7477], ["O", 0.7241, 0.1125, 0.7073], ["O", 0.9202, 0.8314, 0.5654], ["O", 0.5454, 0.3137, 0.5416], ["O", 0.0263, 0.8044, 0.947], ["La", 0.2286, 0.1707, 0.9161], ["O", 0.0707, 0.6394, 0.566], ["Hf", 0.9669, 0.9769, 0.9292], ["O", 0.3302, 0.4946, 0.9464], ["O", 0.0458, 0.7879, 0.6478], ["O", 0.7416, 0.2229, 0.4987], ["La", 0.8426, 0.1937, 0.7695], ["O", 0.7922, 0.6163, 0.9455], ["Hf", 0.8158, 0.4451, 0.6892], ["O", 0.2253, 0.9639, 0.8889], ["La", 0.996, 0.9078, 0.7974], ["La", 0.5526, 0.6408, 0.7077], ["Hf", 0.3566, 0.3419, 0.537], ["O", 0.1862, 0.4303, 0.815], ["O", 0.5905, 0.3785, 0.8616], ["O", 0.6453, 0.771, 0.5943], ["O", 0.2413, 0.3268, 0.6627], ["O", 0.0381, 0.2984, 0.6095], ["O", 0.1625, 0.4738, 0.7277], ["La", 0.1721, 0.4613, 0.8925], ["La", 0.7515, 0.4502, 0.5217], ["O", 0.9431, 0.2997, 0.6895], ["La", 0.5483, 0.2086, 0.7241], ["O", 0.3395, 0.1922, 0.5724], ["O", 0.7088, 0.9933, 0.5434], ["O", 0.1551, 0.766, 0.4984], ["O", 0.0642, 0.5688, 0.4855], ["Hf", 0.978, 0.7242, 0.5158], ["O", 0.6081, 0.1566, 0.5968], ["O", 0.8171, 0.9767, 0.7721], ["O", 0.607, 0.4932, 0.9539], ["O", 0.4054, 0.3478, 0.4705], ["O", 0.6286, 0.5754, 0.7828], ["O", 0.4183, 0.4335, 0.5941], ["O", 0.8194, 0.652, 0.5044], ["O", 0.5051, 0.597, 0.8863], ["O", 0.1198, 0.0379, 0.9618], ["Hf", 0.8812, 0.9841, 0.5393], ["O", 0.3538, 0.6046, 0.7942], ["O", 0.4704, 0.2604, 0.9422], ["O", 0.6569, 0.4908, 0.5841], ["O", 0.4474, 0.0332, 0.6904], ["O", 0.4275, 0.6426, 0.643], ["O", 0.7096, 0.5743, 0.6696], ["O", 0.4897, 0.3162, 0.6605], ["Hf", 0.6526, 0.405, 0.7994], ["O", 0.1728, 0.9864, 0.6147], ["La", 0.8904, 0.3092, 0.8953], ["Hf", 0.3138, 0.443, 0.7663], ["Hf", 0.6265, 0.66, 0.9266], ["La", 0.0653, 0.6498, 0.7033], ["O", 0.2412, 0.8813, 0.79], ["O", 0.5541, 0.8027, 0.9512], ["Hf", 0.475, 0.4233, 0.9143], ["La", 0.5914, 0.951, 0.6208], ["O", 0.821, 0.369, 0.8178], ["O", 0.9136, 0.8734, 0.4836], ["O", 0.3769, 0.5285, 0.5126], ["O", 0.3425, 0.8886, 0.9802], ["O", 0.4719, 0.3607, 0.7808], ["O", 0.8197, 0.9286, 0.9608], ["O", 0.3519, 0.8931, 0.4748], ["Hf", 0.2139, 0.5994, 0.5258], ["Hf", 0.6162, 0.1448, 0.5321], ["O", 0.6976, 0.7583, 0.879], ["La", 0.299, 0.009, 0.5388], ["O", 0.7221, 0.8436, 0.6758], ["O", 0.3437, 0.346, 0.8792], ["O", 0.8628, 0.1064, 0.9057]]}, "structure_after_r2scan": {"lattice_angstrom": [[11.336, 0.0, 0.0], [0.0, 11.336, 0.0], [0.0, 0.0, 31.487]], "sites_fractional": [["Ga", 0.9921, 0.9887, 0.4512], ["Ga", 0.2793, 0.2601, 0.4468], ["Ga", 0.9919, 0.4853, 0.4426], ["Ga", 0.2482, 0.7884, 0.4499], ["Ga", 0.4718, 0.9807, 0.4509], ["Ga", 0.7825, 0.2661, 0.4438], ["Ga", 0.4686, 0.5014, 0.4601], ["Ga", 0.7168, 0.6865, 0.4581], ["As", 0.1334, 0.3691, 0.4036], ["As", 0.3796, 0.1197, 0.402], ["As", 0.1191, 0.8839, 0.4017], ["As", 0.3625, 0.6303, 0.41], ["As", 0.6231, 0.3803, 0.4089], ["As", 0.8776, 0.116, 0.4037], ["As", 0.6256, 0.8613, 0.4154], ["As", 0.8646, 0.6193, 0.4035], ["Ga", 0.0019, 0.2473, 0.3595], ["Ga", 0.2501, 0.0025, 0.3579], ["Ga", 0.9945, 0.7475, 0.3601], ["Ga", 0.2511, 0.5028, 0.3603], ["Ga", 0.507, 0.2535, 0.3609], ["Ga", 0.7434, 0.9913, 0.3621], ["Ga", 0.4987, 0.7484, 0.3636], ["Ga", 0.7434, 0.4933, 0.3592], ["As", 0.125, 0.125, 0.315], ["As", 0.375, 0.375, 0.315], ["As", 0.125, 0.625, 0.315], ["As", 0.375, 0.875, 0.315], ["As", 0.625, 0.125, 0.315], ["As", 0.875, 0.375, 0.315], ["As", 0.625, 0.625, 0.315], ["As", 0.875, 0.875, 0.315], ["Ga", 0.0, 0.0, 0.27], ["Ga", 0.25, 0.25, 0.27], ["Ga", 0.0, 0.5, 0.27], ["Ga", 0.25, 0.75, 0.27], ["Ga", 0.5, 0.0, 0.27], ["Ga", 0.75, 0.25, 0.27], ["Ga", 0.5, 0.5, 0.27], ["Ga", 0.75, 0.75, 0.27], ["As", 0.125, 0.375, 0.225], ["As", 0.375, 0.125, 0.225], ["As", 0.125, 0.875, 0.225], ["As", 0.375, 0.625, 0.225], ["As", 0.625, 0.375, 0.225], ["As", 0.875, 0.125, 0.225], ["As", 0.625, 0.875, 0.225], ["As", 0.875, 0.625, 0.225], ["Ga", 0.0, 0.25, 0.18], ["Ga", 0.25, 0.0, 0.18], ["Ga", 0.0, 0.75, 0.18], ["Ga", 0.25, 0.5, 0.18], ["Ga", 0.5, 0.25, 0.18], ["Ga", 0.75, 0.0, 0.18], ["Ga", 0.5, 0.75, 0.18], ["Ga", 0.75, 0.5, 0.18], ["As", 0.125, 0.125, 0.135], ["As", 0.375, 0.375, 0.135], ["As", 0.125, 0.625, 0.135], ["As", 0.375, 0.875, 0.135], ["As", 0.625, 0.125, 0.135], ["As", 0.875, 0.375, 0.135], ["As", 0.625, 0.625, 0.135], ["As", 0.875, 0.875, 0.135], ["Ga", 0.9947, 0.0048, 0.0902], ["Ga", 0.2491, 0.2532, 0.0887], ["Ga", 0.9968, 0.5051, 0.0892], ["Ga", 0.2546, 0.7457, 0.0913], ["Ga", 0.4932, 0.007, 0.091], ["Ga", 0.7514, 0.251, 0.0886], ["Ga", 0.506, 0.4939, 0.0873], ["Ga", 0.7536, 0.7454, 0.0891], ["As", 0.1337, 0.3912, 0.0442], ["As", 0.3675, 0.1258, 0.0413], ["As", 0.1137, 0.8624, 0.0511], ["As", 0.3891, 0.6371, 0.0434], ["As", 0.6275, 0.3646, 0.0403], ["As", 0.8907, 0.1417, 0.0416], ["As", 0.6288, 0.8867, 0.0497], ["As", 0.8691, 0.6175, 0.04], ["Ga", 0.9934, 0.3027, 0.9949], ["Ga", 0.2262, 0.9878, 0.0067], ["Ga", 0.0273, 0.7222, 0.0008], ["Ga", 0.2543, 0.5267, 0.9984], ["Ga", 0.5284, 0.21, 0.9943], ["Ga", 0.749, 0.017, 0.006], ["Ga", 0.4736, 0.8115, 0.0046], ["Ga", 0.7525, 0.4824, 0.9873], ["O", 0.0307, 0.0933, 0.7998], ["O", 0.0701, 0.6896, 0.7845], ["O", 0.3953, 0.5002, 0.7133], ["O", 0.141, 0.6255, 0.9744], ["O", 0.9017, 0.1318, 0.5745], ["O", 0.1903, 0.5547, 0.6396], ["O", 0.7085, 0.3688, 0.7349], ["Hf", 0.0523, 0.4807, 0.6009], ["La", 0.6575, 0.9669, 0.9118], ["O", 0.759, 0.3188, 0.6365], ["Hf", 0.2236, 0.7082, 0.8164], ["O", 0.0839, 0.2988, 0.9461], ["Hf", 0.3457, 0.4671, 0.6528], ["O", 0.234, 0.879, 0.6958], ["O", 0.9013, 0.5425, 0.7314], ["O", 0.9007, 0.3659, 0.4683], ["Hf", 0.8093, 0.9571, 0.7075], ["O", 0.3103, 0.7106, 0.5593], ["O", 0.6289, 0.0897, 0.9736], ["La", 0.5339, 0.708, 0.8253], ["La", 0.8089, 0.7027, 0.6225], ["Hf", 0.0751, 0.9544, 0.6702], ["La", 0.2481, 0.7702, 0.6234], ["La", 0.305, 0.1272, 0.6419], ["O", 0.9117, 0.0405, 0.6598], ["O", 0.2701, 0.137, 0.8426], ["O", 0.0745, 0.2656, 0.8672], ["La", 0.9842, 0.4867, 0.7968], ["O", 0.1905, 0.4302, 0.5525], ["O", 0.4879, 0.0082, 0.87], ["O", 0.4018, 0.9441, 0.5966], ["O", 0.9266, 0.4408, 0.5561], ["O", 0.135, 0.1197, 0.6911], ["O", 0.4849, 0.0682, 0.5016], ["Hf", 0.1405, 0.2265, 0.8105], ["La", 0.5039, 0.6314, 0.569], ["Hf", 0.5881, 0.3387, 0.6078], ["La", 0.9178, 0.6886, 0.8973], ["Hf", 0.8996, 0.2093, 0.6334], ["O", 0.3547, 0.788, 0.8554], ["O", 0.9448, 0.8869, 0.8743], ["O", 0.6016, 0.5857, 0.4834], ["O", 0.9385, 0.5342, 0.6461], ["O", 0.228, 0.2256, 0.5016], ["O", 0.4108, 0.0383, 0.7846], ["Hf", 0.3307, 0.9648, 0.8405], ["La", 0.028, 0.2663, 0.5295], ["O", 0.0195, 0.3008, 0.7678], ["Hf", 0.1201, 0.2932, 0.7103], ["O", 0.2498, 0.2642, 0.757], ["O", 0.1501, 0.6664, 0.8723], ["O", 0.8596, 0.3686, 0.9686], ["O", 0.9743, 0.8838, 0.7201], ["La", 0.4728, 0.2075, 0.8374], ["La", 0.2465, 0.7806, 0.9258], ["Hf", 0.3664, 0.9295, 0.7372], ["O", 0.0171, 0.0666, 0.5028], ["O", 0.9629, 0.4991, 0.8754], ["O", 0.6415, 0.2106, 0.7932], ["O", 0.475, 0.8004, 0.7485], ["O", 0.721, 0.1107, 0.7065], ["O", 0.9169, 0.8321, 0.5655], ["O", 0.5466, 0.3153, 0.5411], ["O", 0.0234, 0.803, 0.9484], ["La", 0.2299, 0.1685, 0.9184], ["O", 0.0702, 0.6395, 0.566], ["Hf", 0.9656, 0.9749, 0.9292], ["O", 0.3273, 0.4967, 0.9465], ["O", 0.0446, 0.7839, 0.6482], ["O", 0.7436, 0.2199, 0.4992], ["La", 0.8383, 0.1909, 0.769], ["O", 0.7887, 0.6127, 0.9466], ["Hf", 0.814, 0.4426, 0.6894], ["O", 0.2185, 0.9601, 0.8911], ["La", 0.9888, 0.9037, 0.7974], ["La", 0.5484, 0.6382, 0.7086], ["Hf", 0.3539, 0.341, 0.5369], ["O", 0.1827, 0.4256, 0.8164], ["O", 0.5878, 0.3703, 0.8629], ["O", 0.6393, 0.7703, 0.593], ["O", 0.2445, 0.3222, 0.6645], ["O", 0.0378, 0.2991, 0.6095], ["O", 0.1573, 0.4713, 0.7293], ["La", 0.1667, 0.4564, 0.8939], ["La", 0.7505, 0.4498, 0.5208], ["O", 0.942, 0.2967, 0.69], ["La", 0.5464, 0.2097, 0.723], ["O", 0.3373, 0.1915, 0.5725], ["O", 0.7066, 0.9943, 0.5448], ["O", 0.1524, 0.7687, 0.4984], ["O", 0.0624, 0.5715, 0.485], ["Hf", 0.9762, 0.7263, 0.5156], ["O", 0.6059, 0.1585, 0.597], ["O", 0.8113, 0.9731, 0.7711], ["O", 0.6032, 0.4878, 0.9546], ["O", 0.4025, 0.3476, 0.4705], ["O", 0.6239, 0.5724, 0.785], ["O", 0.417, 0.4322, 0.5934], ["O", 0.818, 0.6526, 0.5045], ["O", 0.5018, 0.5916, 0.8871], ["O", 0.1156, 0.0383, 0.964], ["Hf", 0.8789, 0.9839, 0.5391], ["O", 0.3458, 0.6027, 0.7951], ["O", 0.4588, 0.2584, 0.945], ["O", 0.659, 0.4943, 0.5842], ["O", 0.4435, 0.0349, 0.6925], ["O", 0.4254, 0.6394, 0.6435], ["O", 0.707, 0.5721, 0.6709], ["O", 0.4946, 0.327, 0.6611], ["Hf", 0.6484, 0.4009, 0.8003], ["O", 0.1664, 0.9837, 0.6143], ["La", 0.8832, 0.3064, 0.8949], ["Hf", 0.309, 0.441, 0.7673], ["Hf", 0.623, 0.6551, 0.927], ["La", 0.0589, 0.6478, 0.7041], ["O", 0.2355, 0.8774, 0.7916], ["O", 0.5515, 0.797, 0.9525], ["Hf", 0.4707, 0.4188, 0.9146], ["La", 0.5901, 0.9505, 0.6196], ["O", 0.8165, 0.3637, 0.8187], ["O", 0.9113, 0.8743, 0.4834], ["O", 0.3745, 0.529, 0.512], ["O", 0.341, 0.8868, 0.9819], ["O", 0.4678, 0.3588, 0.7814], ["O", 0.8191, 0.928, 0.9617], ["O", 0.3507, 0.8938, 0.4746], ["Hf", 0.2111, 0.5997, 0.5249], ["Hf", 0.6145, 0.1458, 0.5321], ["O", 0.6917, 0.7546, 0.8797], ["La", 0.2935, 0.0092, 0.5381], ["O", 0.7185, 0.8412, 0.6743], ["O", 0.3401, 0.3417, 0.88], ["O", 0.8607, 0.1043, 0.9067]]}, "definitions": "The barrier for holes is the channel's valence edge less the insulator's, and that for electrons is the insulator's conduction edge less the channel's. By our own rule, the glass's valence edge passes over one filled level for every 20 anions, which in oxides usually puts it 0.2 to 0.7 eV under the highest, and with nitrogen can put it further. Its conduction edge passes over up to as many empty levels that are spread over fewer than ten atoms.", "run_times": ["r²SCAN and HSE06 on the channel's crystal in our DFT code (8 atoms): 46 s on 16 vCPUs (Intel Xeon).", "melt, quench and vibrations of the glass with PET-MAD, 6 runs (99 atoms): 818 to 2,254 s each on 4 vCPUs (AMD EPYC, Intel Xeon).", "r²SCAN relaxation of the glass in our DFT code, 6 runs (99 atoms): 129 to 934 s each on 16 vCPUs (AMD EPYC, Intel Xeon).", "levels of the glass in our DFT code, once with HSE06 and twice with dielectric-dependent PBE0, 6 runs (99 atoms): 466 to 1,230 s each on 16 vCPUs (AMD EPYC, Intel Xeon).", "melt and quench of the insulator on the channel with PET-MAD, 10 runs (221 atoms): 683 to 1,491 s each on 16 vCPUs (AMD EPYC, Intel Xeon).", "r²SCAN relaxation of the stack in our DFT code, 10 runs (221 atoms): 325 to 814 s each on 16 vCPUs (AMD EPYC, Intel Xeon)."]}